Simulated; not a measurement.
{"formula": "BaHo2Te4", "space_group": "Pnma", "property": "relaxed structure and formation energy", "method": {"name": "r²SCAN+rVV10", "program": "our DFT code", "known_error": "On compounds with a large volume per atom in our tests, it missed measured formation enthalpies by 0.06 eV per atom and volumes by 1.7% on average. Its competing phases and elements may have used any of our builds. Put on one zero, their energies agreed within 0.13 meV per atom in nine of ten, but about one magnetic run in fifty ended in another state."}, "notes": ["A learned potential took the relaxation's first steps, and DFT finished it. No distortion of lower symmetry was looked for, except any that an order of spins or orbitals brings, so the crystal may be unstable against one.", "The values with spin–orbit coupling rest on a further run, with no atom moved. All the others leave it out. In our tests on six compounds, our DFT code and VASP differed by 0.01 eV per atom on average in the coupling's effect on the formation energy.", "The hull is built from a list of measured and predicted phases of these elements, in the same method. Most of those were relaxed by a learned potential and then loosely by DFT, which in a few left the potential's cell as it was.", "A label such as Ho1 counts that element's sites, in the structure's order.", "The formation energy is relative to bcc Ba, hcp Ho (taken without spin, though weak 5d moments would lower that metal by about 20 meV per atom in r²SCAN with 4f frozen) and trigonal Te.", "Our list of phases has no other structure of this formula, so none was compared.", "Ho is calculated as trivalent, with its 4f electrons held in the core, so their moment and levels are left out. Its PAW file is pslibrary's, regenerated with an added f projector that was set by agreement with VASP.", "Holding 4f in the core leaves false steps in formation energy from one lanthanide to the next. The energy above the hull mostly cancels these steps. A frozen 4f shell overstates the lanthanides' contraction. In our r²SCAN tests against measured cells, insulators' volumes were typically 2% too large with Pr or Nd and 1 to 2% too small with Dy to Tm, against 0.5% too large with Y, La or Lu.", "Without spin–orbit coupling, a narrow gap in r²SCAN+rVV10 of a compound of Sb, Te, Hg or Tl can be too wide as well as too narrow.", "With spin–orbit coupling a gap in r²SCAN+rVV10 is usually too narrow, so it needn't be nearer the real one than the gap without.", "Its values with spin–orbit coupling are our DFT code's without it, plus the changes that VASP finds in r²SCAN, since our DFT code can't add it with our PAW files that hold 4f electrons in the core."], "structure": {"cell": {"a": 13.659, "b": 4.43, "c": 16.109}, "sites": [["Ba", "4c", 0.2382, 0.25, 0.17], ["Ho", "4c", 0.0584, 0.25, 0.3906], ["Ho", "4c", 0.0814, 0.25, 0.9037], ["Te", "4c", 0.0912, 0.25, 0.5761], ["Te", "4c", 0.2958, 0.25, 0.8407], ["Te", "4c", 0.3731, 0.25, 0.529], ["Te", "4c", 0.4723, 0.25, 0.284]], "relaxed_in": "r²SCAN+rVV10", "before_relaxation": {"source": "a measured one from the Crystallography Open Database", "space_group": "Pnma", "cell": {"a": 13.621, "b": 4.432, "c": 16.096}, "sites": [["Ba", "4c", 0.2387, 0.25, 0.1694], ["Ho", "4c", 0.0595, 0.25, 0.3907], ["Ho", "4c", 0.0811, 0.25, 0.9036], ["Te", "4c", 0.0909, 0.25, 0.5766], ["Te", "4c", 0.295, 0.25, 0.8392], ["Te", "4c", 0.3723, 0.25, 0.5288], ["Te", "4c", 0.4731, 0.25, 0.2841]]}}, "values": {"formation_energy_eV_per_atom": -1.832, "energy_above_hull_meV_per_atom": 0, "band_gap_eV": 1.02, "gap_is_direct": true, "least_direct_gap_eV": 1.02, "density_g_per_cm3": 6.66, "volume_Å3_per_atom": 34.82, "magnetic_order_without_4f_moments": "none", "formation_energy_with_spin_orbit_eV_per_atom": -1.816, "band_gap_with_spin_orbit_eV": 0.8, "least_direct_gap_with_spin_orbit_eV": 0.8, "dimensions_of_bonding": 3, "is_polar": false, "nearest_neighbours_Å": {"Ho–Te": 3.02, "Ba–Te": 3.52}, "neighbours": {"Ba": "8 Te at 3.52 to 3.71 Å", "Ho1 and Ho2": "6 Te at 3.02 to 3.10 Å [HoTe₆ octahedron, angles 85 to 99°]", "Te1, Te3 and Te4": "3 Ho at 3.02 to 3.06 Å and 2 Ba at 3.52 to 3.71 Å", "Te2": "3 Ho (2 at 3.09 and 1 at 3.10 Å) and 2 Ba at 3.56 Å"}, "lowest_mixture_of_other_formulas": [{"formula": "Ho2Te3", "space_group": "Fddd", "share_of_atoms": 0.714, "formation_energy_eV_per_atom": -1.662, "structure_is_from": "the Materials Project"}, {"formula": "BaTe", "space_group": "Fm-3m", "share_of_atoms": 0.286, "formation_energy_eV_per_atom": -2.114, "structure_is_from": "the Materials Project"}], "energy_above_that_mixture_meV_per_atom": -41}, "measured": ["Measured at an unlisted temperature: a = 13.621 Å, b = 4.432 Å and c = 16.096 Å (Journal of Alloys and Compounds 303, 432, 2000; COD 1521659). The relaxed volume is 0.3% larger. In the measured cell, the relaxed fractional coordinates put every atom within 0.03 Å of its measured place.", "Measured: volume 34.70 Å³/atom (diffraction)."], "notes_on_the_results": {"notes": ["Through its 8 Te, Ba shares faces with 2 Ba and 2 Ho, edges with 5 Ho, and corners with 2 Ba and 8 Ho. Through its 6 Te, Ho1 shares faces with 2 Ba, edges with 4 Ho, and corners with 6 Ba and 4 Ho (Ho–Te–Ho 122 to 133°). Through its 6 Te, Ho2 shares edges with 5 Ba and 4 Ho, and corners with 2 Ba and 4 Ho (Ho–Te–Ho 122 to 133°).", "The relaxed crystal is itself among the listed phases, one from the Materials Project, and the Materials Project or the COD lists a sample in its space group.", "No moments survive from a start with parallel spins.", "The band gap is direct, at Γ.", "In VASP's r²SCAN, the gap with spin–orbit coupling is 0.83 eV, against 1.06 eV without it. Its band edges weren't searched for again with spin–orbit coupling, so its gap with that may be too wide."]}, "run_times": {"relaxation_and_ground_state": ["The learned potential PET-OMat, first guess at the structure, which DFT may not use (28 atoms): 8 s on 4 vCPUs (AMD EPYC).", "Our DFT code, r²SCAN+rVV10 single point, 2 runs (28 atoms): 65 s (60 k-points) and 73 s (12 k-points, spin-polarised) on 4 vCPUs (Intel Xeon 6975P-C).", "Our DFT code, r²SCAN+rVV10 relaxation (28 atoms, 12 k-points, 5 steps): 79 s on 4 vCPUs (Intel Xeon 6975P-C).", "Our DFT code, r²SCAN+rVV10 single point with band energies (28 atoms, 12 k-points, bands at 29 k-points): 4 s on one H100 GPU.", "Our DFT code, r²SCAN+rVV10 single point with band energies (28 atoms, 12 k-points, bands at 4 k-points): 47 s on 4 vCPUs (Intel Xeon 6975P-C)."]}}